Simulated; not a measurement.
{"formula": "Sn2GeTe3", "space_group": "Immm", "property": "electric field gradients and quadrupole couplings", "method": {"name": "r²SCAN+rVV10", "program": "dft", "known_error": "These runs use's own PAW data, which differ from the ground state's."}, "notes": ["The gradients are for atoms at rest. Vzz is the tensor's principal value of largest size. A coupling is the size of eQVzz/h, for the isotope's tabulated quadrupole moment Q (Stone, IAEA, INDC(NDS)-0833, 2021). A site's number counts its element's sites in the structure's order.", "Spin–orbit coupling is left out, which can move the gradients at and beside Sn and Te. In our tests it moved some heavy elements' by next to nothing, and Bi's in Bi₂Se₃ by over half."], "caution": "Some of these results are doubtful; see the notes after them.", "values": {"sites": {"Sn": {"Vzz_1e21_V_per_m2": -1.02, "asymmetry": 0.04}, "Ge": {"Vzz_1e21_V_per_m2": 1.92, "asymmetry": 0.09, "Vzz_axis": "along b (towards a neighbouring Te)", "isotope": "73Ge", "quadrupole_coupling_size_MHz": 9.1, "highest_NQR_line_MHz": 1.52}, "Te1": {"Vzz_1e21_V_per_m2": -2.42, "asymmetry": 0.47}, "Te2": {"Vzz_1e21_V_per_m2": 1.24, "asymmetry": 0.77}}}, "structure": {"cell": {"a": 4.378, "b": 6.218, "c": 13.176}, "sites": [["Sn", "4i", 0, 0, 0.3311], ["Ge", "2a", 0, 0, 0], ["Te", "2d", 0.5, 0, 0.5], ["Te", "4j", 0.5, 0, 0.1566]], "relaxed_in": "r²SCAN+rVV10", "starting_structure": "a calculated one from the Alexandria database"}, "ground_state": {"method": "r²SCAN+rVV10", "program": "dft", "energy_above_hull_meV_per_atom": 29, "magnetic_order": "none"}, "notes_on_the_results": {"notes": ["By Löwdin's projections in the DFT code, Ge's p orbital along the axis of Vzz holds 0.70 electrons, and the two across it 0.72 each on average. These counts move charge from anions to cations, so they compare only between sites with like neighbours, and to about 0.03 electron. In our tests an imbalance of under 0.2 electron followed the gradient poorly.", "At Sn, Te1 and Te2, a coarser mesh of k-points may change the gradient by up to a quarter, or by 0.04 × 10²¹ V/m² where it is small.", "The remaining notes are on the crystal's structure and ground state.", "Another structure of this formula, one from the Materials Project in space group P-3m1, lies 8 meV per atom below the crystal.", "The ground state's bands, in r²SCAN+rVV10, touch or overlap only slightly, and that functional can close a real gap."]}, "run_times": {"this_property": ["r²SCAN+rVV10 single point with electric field gradients (6 atoms, 2,560 k-points): 2.5 min on 4 vCPUs (Intel Xeon).", "r²SCAN+rVV10 single point with electric field gradients on a coarser k-mesh as a check (6 atoms, 1,080 k-points): 38 s on 4 vCPUs (Intel Xeon).", "r²SCAN+rVV10 single point (6 atoms, 480 k-points): 31 s on 4 vCPUs (AMD EPYC).", "Together these used 14 vCPU-minutes."]}}